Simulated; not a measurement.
{"material": "amorphous Co₆₈Y₁₉Al₇B₆", "nominal_atomic_percent": {"Al": 7.0, "B": 6.0, "Co": 68.0, "Y": 19.0}, "how_its_cells_were_made": "The learned potential PET-OMat-S 1.0 cooled 4 melts of about 100 atoms (starting temperature 3100 to 3500 K) at 85 to 96 K/ps, with its pressure corrected to DFT's, to 45% of their starting temperature, and then to 300 K in a few ps. VASP, in r²SCAN at one k-point, with collinear spin from a ferromagnetic start, then relaxed each glass's atoms and volume at 0 K. So fast a quench leaves more disorder than a real glass has, and the composition may really crystallise or unmix.", "cell": "Number 1 of 4. One cell's values scatter about the glass's.", "atoms_in_the_cell": {"Al": 7, "B": 6, "Co": 68, "Y": 19}, "structure": {"method": "A learned potential's quench, relaxed in r²SCAN by VASP.", "cubic_cell_side_angstrom": 11.277, "positions_angstrom": {"Al": [[7.5, 5.78, 1.83], [6.34, 4.73, 4.05], [8.46, 6.58, 7.19], [0.65, 7.47, 0.96], [7.38, 9.43, 10.47], [4.18, 0.83, 9.41], [2.61, 0.72, 5.65]], "B": [[6.07, 7.52, 1.73], [8.98, 9.45, 4.57], [9.89, 8.18, 1.67], [10.5, 4.42, 0.84], [6.79, 2.64, 0.17], [4.23, 10.24, 8.13]], "Co": [[1.08, 7.86, 9.71], [6.44, 0.62, 10.44], [10.48, 2.22, 0.65], [8.58, 9.2, 8.16], [1.23, 8.12, 6.73], [8.46, 0.07, 9.33], [9.4, 9.84, 2.65], [3.66, 7.02, 6.72], [0.76, 5.16, 2.0], [1.84, 6.04, 5.61], [5.82, 10.28, 6.22], [2.04, 11.14, 2.76], [2.91, 4.43, 1.25], [7.46, 8.32, 5.61], [2.64, 6.49, 2.6], [4.28, 3.65, 3.05], [4.43, 0.71, 7.03], [8.65, 7.75, 3.46], [6.08, 6.28, 5.98], [10.9, 6.18, 6.35], [10.43, 1.2, 9.79], [7.95, 8.19, 1.19], [8.74, 5.88, 4.78], [4.19, 6.15, 4.44], [8.21, 2.33, 10.08], [2.24, 4.65, 3.9], [4.44, 8.08, 2.84], [5.03, 8.35, 5.22], [6.52, 3.51, 1.98], [3.85, 10.13, 1.54], [5.55, 9.02, 0.55], [6.47, 7.11, 3.74], [4.18, 9.89, 10.2], [1.07, 3.68, 0.06], [7.18, 4.37, 6.29], [5.47, 2.74, 9.94], [10.48, 5.08, 8.34], [9.25, 1.74, 5.87], [2.88, 2.31, 8.07], [8.56, 3.79, 0.79], [5.05, 4.33, 0.32], [3.27, 9.56, 6.46], [10.64, 7.62, 8.24], [8.18, 10.59, 6.07], [11.19, 5.0, 4.32], [8.18, 4.32, 8.45], [3.82, 10.29, 4.15], [9.83, 8.52, 6.22], [0.25, 9.75, 1.88], [0.82, 2.87, 9.15], [6.24, 10.61, 8.5], [10.07, 3.76, 10.17], [7.1, 4.57, 10.5], [9.4, 4.13, 6.29], [3.73, 1.45, 3.71], [9.86, 6.12, 1.86], [2.13, 9.35, 11.16], [0.19, 5.73, 10.64], [8.93, 0.35, 4.06], [2.71, 8.11, 4.67], [5.01, 5.79, 2.15], [3.03, 8.45, 8.58], [6.26, 6.71, 11.11], [2.25, 8.82, 2.4], [3.14, 3.22, 10.25], [10.68, 0.6, 2.34], [9.81, 0.19, 7.53], [9.78, 2.59, 8.08]], "Y": [[5.85, 8.09, 8.27], [1.9, 5.49, 8.44], [10.35, 9.67, 10.67], [9.23, 3.36, 3.34], [1.31, 2.51, 2.85], [0.64, 3.04, 6.3], [0.03, 7.62, 3.88], [0.03, 10.7, 5.0], [4.06, 3.68, 5.9], [8.2, 0.68, 1.16], [5.33, 5.01, 8.57], [1.42, 10.9, 8.24], [1.55, 0.72, 0.11], [4.63, 1.5, 1.15], [6.37, 1.65, 4.44], [8.92, 6.63, 10.38], [6.96, 1.83, 7.63], [6.54, 9.83, 3.18], [3.57, 6.99, 11.26]]}}, "density": {"method": "The volume that VASP's r²SCAN gave after the learned potential's quench.", "known_error": "Against 31 measured amorphous metals it was 3% high on average, and its root-mean-square error in a change was 9%.", "g_per_cm3": 6.89}}